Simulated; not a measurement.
{"formula": "BaZnSnS4", "space_group": "Fdd2", "property": "point defect", "of": {"defect": "Zn vacancy", "site": ["Zn", "16b", 0.0723, 0.1253, 0.2143]}, "method": {"name": "r²SCAN+rVV10 supercell at one k-point, searched from several starting structures in PBEsol, corrected for its size, and set against HSE06's band edges", "program": "VASP 6.6.1, with our DFT code for the band edges and the permittivity, and pydefect 0.10.1 for the correction", "known_error": "This sort of defect wasn't checked systematically, but donors' levels deeper than 0.1 eV were 0.4 eV from measured ones on average, and anion vacancies' 0.6 eV, and localised holes were up to 0.8 eV too deep; formation energies were 0.5 eV off for Schottky and Frenkel pairs, nearly all in halides, and a like calculation of neutral oxygen vacancies was 0.8 eV off."}, "notes": ["Charges from +4 to −2 were calculated, in a supercell of 56 atoms whose images lie 12.4 Å apart. There, at one mean-value k-point, away from Γ, VASP relaxed 51 defect structures with PBEsol, and then, with r²SCAN+rVV10, the best at each charge that the defect held. A relaxation stops, often at its first step in the second functional, once it is predicted to gain under 4 meV more in the first or 8 meV in the second, and that gain is counted. One that runs out of steps may have up to 50 meV left. The size correction (after Kumagai and Oba) uses a static permittivity of 7.5 to 9.1 by axis. Of two sites it is on the one that is lowest at a charge of −2, by 0.15 eV in PBEsol. Its other charges were started only there, and on another site its levels may differ.", "At a charge of 0 or above, the vacancy's holes can bond the anions around it in many ways. So further starting structures brought those anions together, or moved one towards the empty site. The most promising new structures, if any, were also relaxed in r²SCAN+rVV10, and count where it finds them clearly lower. A still lower one isn't ruled out.", "The remaining notes are on the crystal's structure and ground state.", "The gap in r²SCAN+rVV10 is typically 20 to 30% too narrow, by our tests."], "caution": "Some of these results are doubtful; see the notes after them.", "values": {"host_band_gap_eV": 3.42, "stable_charges": [2, 0, -1, -2], "further_charges_may_be_stable": true, "transition_levels": [{"charges": "+2/0", "above_valence_band_eV": 0.84, "below_conduction_band_eV": 2.57}, {"charges": "0/-1", "above_valence_band_eV": null, "below_conduction_band_eV": null}, {"charges": "-1/-2", "above_valence_band_eV": 1.66, "below_conduction_band_eV": 1.75, "kind": "hole localised at the defect"}], "formation_energy_with_fermi_level_at_valence_band_top_eV": {"+2": 0.32, "0": 2.01, "-1": 3.21, "-2": 4.87}, "formation_energy_with_fermi_level_in_mid_gap_eV": 1.45, "growth_for_these_energies": {"favours_the_defect": "most", "chemical_potentials_from_elements_at_0_K_eV": {"Zn": -1.95}, "in_equilibrium_with": ["the phases into which the crystal would decompose, in its place", "elemental S", "solid ZnS from the Materials Project"]}, "opposite_growth": {"chemical_potentials_from_elements_at_0_K_eV": {"Zn": -1.24}, "in_equilibrium_with": ["the phases into which the crystal would decompose, in its place", "solid ZnS from the Materials Project", "solid BaSnS₃ from the Materials Project", "solid BaSn₂S₃ from the Materials Project", "solid Ba₂SnS₄ from the Materials Project"], "adds_to_formation_energy_eV": 0.71}, "unpaired_electrons": {"+2": 0, "0": 0, "-1": 1, "-2": 0}, "capture_of_a_carrier": {"charge_before": -1, "captures": "electron", "zero_phonon_line_eV": 1.75, "relaxation_energy_eV": 0.59, "mean_phonon_energy_meV": 28, "huang_rhys_factor": 21.3, "classical_barrier_to_nonradiative_capture_eV": 0.57, "emission_peak_if_radiative_eV": 1.16, "emission_width_at_300_K_eV": 0.43}}, "structure": {"cell": {"a": 21.391, "b": 21.868, "c": 12.689}, "sites": [["Ba", "8a", 0, 0, 0.0034], ["Ba", "8a", 0, 0, 0.5], ["Ba", "16b", 0.001, 0.2482, 0.0019], ["Zn", "16b", 0.0723, 0.1253, 0.2143], ["Zn", "16b", 0.1115, 0.1246, 0.7501], ["Sn", "16b", 0.0701, 0.375, 0.2917], ["Sn", "16b", 0.1132, 0.3757, 0.752], ["S", "16b", 0.0277, 0.3759, 0.6327], ["S", "16b", 0.0327, 0.124, 0.8718], ["S", "16b", 0.0457, 0.1261, 0.3886], ["S", "16b", 0.0482, 0.3742, 0.1083], ["S", "16b", 0.1248, 0.4573, 0.3776], ["S", "16b", 0.1263, 0.4569, 0.8791], ["S", "16b", 0.125, 0.0431, 0.1294], ["S", "16b", 0.1245, 0.0432, 0.6266]], "relaxed_in": "r²SCAN+rVV10", "starting_structure": "a measured one from the Crystallography Open Database"}, "ground_state": {"method": "r²SCAN+rVV10", "program": "our DFT code", "energy_above_hull_meV_per_atom": 10, "magnetic_order": "none"}, "notes_on_the_results": {"notes": ["Aligned by the mean electrostatic potential, HSE06's valence-band top lies 0.41 eV below r²SCAN+rVV10's, and its conduction-band bottom 0.24 eV above r²SCAN+rVV10's, whose gap is 2.76 eV with the supercell's settings. These values leave out spin–orbit coupling, which narrows the ground state's gap by 0.02 eV. Unless it is said below, a deep level stays put while those edges move, so its depth changes by that edge's shift.", "The level (+2/0) is where those two charges cross, but the charge +1 may be stable between them, since no state was found that holds its electron, but with a calculated band mass of 0.44 free-electron masses that would be bound too tightly for a hydrogen-like model. The charge of 0 may not be stable at all, since the state at a charge of +1 may lie lower. The level (0/−1) isn't settled, since if the localised hole comes out too deep, it comes out too near the valence band. The crossing (0/−2) doesn't depend on that, and lies 1.43 eV above the valence-band top. At the level (−1/−2) the hole is localised on a pair of S that were 3.46 Å apart. Its energy is taken from the orbital that it empties, in the distorted cell with that orbital filled, since r²SCAN would spread it out, and moves with the valence-band top from r²SCAN to HSE06.", "At a charge of −2, its 4 nearest S (at first 2.28 to 2.39 Å away) move by up to 0.4 Å outwards and 0.1 Å inwards. At a charge of 0, one S atom nearby moves 1.5 Å towards the site, and then has 1 S at 2.11 Å and 1 Sn at 2.51 Å. At a charge of +2, one S atom nearby moves 2.0 Å, into the empty site, and then has 2 S at 2.04 to 2.12 Å. At a charge of −1 the defect has the localised hole. It is shared by two S, which close from 3.46 to 2.95 Å and hold 39% and 36% of its orbital.", "These energies put the crystal 10 meV per atom above its competing phases of other formulas, which is within the functional's error, so it is taken as level with them, which narrows the chemical potentials' range or fixes them.", "At a charge of −1 the defect can capture an electron from the conduction-band bottom, which frees 1.75 eV. The atoms then move, by 4.1 amu^½ Å in mass-weighted distance, and give 0.59 eV to phonons, so the emission peaks at 1.16 eV. Of that relaxation, 0.13 eV is the correction for the cell's size, mostly for the ions' polarisation beyond it. The motion and its forces are only those within the cell. By the forces that set off that motion, the phonons' mean energy is 28 meV, and so the Huang–Rhys factor is 21. That makes the band 0.30 eV wide at half its height in the cold, and 0.43 eV at 300 K. The two states' parabolas cross 0.57 eV up, which is the classical barrier to capture without light. Any error in HSE06's gap passes into these energies. Stiff modes rule the phonons' mean energy, so the Huang–Rhys factor is a lower bound. The electron is taken from its band's edge, though by this method it first traps itself in this crystal, by 0.52 eV, which would lower the zero-phonon line by as much. In our tests in GaN, this method's emission peaks were 0.15 to 0.9 eV too low.", "These further numbers aren't settled. A state at a charge of +1 isn't counted, since this method can't put a further, loosely held hole on the same footing as the trapped first one. If it is counted, then by r²SCAN+rVV10's own states, at +4, +3, +2, +1, 0, −1 and −2, without the trapped one, the metastable (+2/+1) lies 1.10 eV above the valence-band top.", "With the Fermi level at the valence-band top, Sn on Zn's site and a distant vacancy of Sn together cost 2.3 eV less, so there this vacancy may turn into such a pair. By this method a hole also traps itself in the perfect crystal, by 0.15 eV, so no more than the rest of its depth binds it to the defect.", "These numbers aren't settled, and are only for information. Counted from the valence-band top, the runs put the level (0/−1) at 1.20 eV.", "With the Fermi level less than 0.98 eV below the conduction-band bottom its energy is below zero, so it would form until it had pushed the Fermi level back.", "The charge −1 is stable by only 0.23 eV, which is within this method's error, so it may not be stable at all. Only the nearest neighbours are listed, so longer bonds may be left out. HSE06 often makes so wide a gap too narrow, by a few tenths of an eV or, in the widest, by over 2 eV, so levels may lie further from one edge or both than is given, and one just inside the true gap may be missed. The edges' error also passes into the formation energies of charged states, and of those with a shallow or localised carrier."]}, "run_times": {"this_property": ["Our DFT code, r²SCAN single point, 2 runs (56 atoms): 15 s (2×2×2 k-mesh) and 43 s (3×3×3 k-mesh) on 16 vCPUs (AMD EPYC).", "Our DFT code, r²SCAN single point with band energies, 2 runs (56 atoms, 2×2×2 k-mesh): 27 s (bands at 4 k-points) and 60 s (bands at 35 k-points) on 16 vCPUs (AMD EPYC).", "Our DFT code, HSE06 single point with band energies (56 atoms, 4 k-points, bands at 1 k-point): 11 min on 32 vCPUs (Intel Xeon).", "Our DFT code, r²SCAN single point with band energies (56 atoms, 3×3×3 k-mesh, bands at 4 k-points): 83 s on 16 vCPUs (Intel Xeon).", "Our DFT code, r²SCAN DFPT Γ-point phonons, permittivity and Born charges with their ground state (56 atoms, 16 k-points, further k-points of its own for the field's response): 20 min on 16 vCPUs (Intel Xeon).", "pydefect, finite-size charge corrections, 58 runs: 2 to 3 s each on 4 vCPUs (AMD EPYC), summing to 2.3 min.", "Its runs, timed or not, include those on the perfect crystal, and any on an element, but not those behind its hull of competing phases."]}}